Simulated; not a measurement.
{"formula": "AgSbTeO6", "space_group": "P-31c", "property": "infrared spectrum", "method": {"name": "r²SCAN, from the harmonic vibrations at Γ and the Born charges", "program": "dft", "known_error": "In our tests of r²SCAN on 200 measured infrared and Raman lines of 41 crystals, half of the frequencies were within 1.6% and nine in ten within 7%, soft ones worst, but no intensity was compared with a measurement."}, "notes": ["By symmetry, the optical modes are 3A1g + 8Eg, seen in Raman spectra alone; 5A2u + 9Eu, seen in infrared spectra alone; and 4A1u + 5A2g, seen in neither.", "Only a few kinds of bond are examined in naming a mode's motion, so it may also stretch others.", "The lines are at their harmonic, transverse frequencies. Stability away from Γ wasn't calculated. Intensities are areas, averaged over directions and for a mole of the formula as it's written. A relative one has the largest as 100, and is null where symmetry forbids the line. Brackets give the direction of the field that is absorbed. Only the main shares of the kinetic energy are given.", "The values leave out spin–orbit coupling.", "The remaining notes are on the crystal's structure and ground state.", "r²SCAN puts Cu's and Ag's filled d levels too high, so such a compound's gap is typically 0.8 to 1.5 eV too narrow, and can close."], "values": {"infrared_active_lines": 14, "strongest_line_cm-1": 533, "its_intensity_km_per_mol": 2383, "total_intensity_km_per_mol": 4814, "highest_polar_longitudinal_frequency_cm-1": 678, "lines": [{"frequency_cm-1": 32, "symmetry": "Eg", "relative_intensity": null, "raman_active": true, "kinetic_energy": "Te 37%, Sb 35%, O 28%"}, {"frequency_cm-1": 67, "symmetry": "Eu (⊥ c)", "relative_intensity": 0, "raman_active": false, "kinetic_energy": "Ag 100%"}, {"frequency_cm-1": 75, "symmetry": "A2g", "relative_intensity": null, "raman_active": false, "kinetic_energy": "Sb 37%, Te 35%, O 28%"}, {"frequency_cm-1": 79, "symmetry": "Eu (⊥ c)", "relative_intensity": 2, "raman_active": false, "kinetic_energy": "Ag 76%"}, {"frequency_cm-1": 91, "symmetry": "A2u (∥ c)", "relative_intensity": 2, "raman_active": false, "kinetic_energy": "Ag 74%"}, {"frequency_cm-1": 102, "symmetry": "A1u", "relative_intensity": null, "raman_active": false, "kinetic_energy": "Ag 100%"}, {"frequency_cm-1": 137, "symmetry": "A2g", "relative_intensity": null, "raman_active": false, "kinetic_energy": "Sb 49%, Te 45%"}, {"frequency_cm-1": 144, "symmetry": "A2u (∥ c)", "relative_intensity": 0, "raman_active": false, "kinetic_energy": "Sb 53%, Te 41%"}, {"frequency_cm-1": 202, "symmetry": "Eu (⊥ c)", "relative_intensity": 0, "raman_active": false, "kinetic_energy": "O 98%"}, {"frequency_cm-1": 213, "symmetry": "Eg", "relative_intensity": null, "raman_active": true, "kinetic_energy": "O 97%"}, {"frequency_cm-1": 257, "symmetry": "A2u (∥ c)", "relative_intensity": 0, "raman_active": false, "kinetic_energy": "O 91%"}, {"frequency_cm-1": 264, "symmetry": "A2g", "relative_intensity": null, "raman_active": false, "kinetic_energy": "O 95%"}, {"frequency_cm-1": 290, "symmetry": "A1u", "relative_intensity": null, "raman_active": false, "kinetic_energy": "O 100%"}, {"frequency_cm-1": 297, "symmetry": "A1g", "relative_intensity": null, "raman_active": true, "kinetic_energy": "O 100%"}, {"frequency_cm-1": 304, "symmetry": "Eu (⊥ c)", "relative_intensity": 34, "raman_active": false, "kinetic_energy": "O 66%, Sb 32%"}, {"frequency_cm-1": 310, "symmetry": "Eg", "relative_intensity": null, "raman_active": true, "kinetic_energy": "O 60%, Sb 37%"}, {"frequency_cm-1": 326, "symmetry": "Eu (⊥ c)", "relative_intensity": 8, "raman_active": false, "kinetic_energy": "Te 49%, O 28%, Sb 23%"}, {"frequency_cm-1": 330, "symmetry": "Eg", "relative_intensity": null, "raman_active": true, "kinetic_energy": "Te 47%, O 36%, Sb 18%"}, {"frequency_cm-1": 501, "symmetry": "Eg", "relative_intensity": null, "raman_active": true, "kinetic_energy": "O 97%", "motion": "stretches Sb–O"}, {"frequency_cm-1": 502, "symmetry": "Eu (⊥ c)", "relative_intensity": 10, "raman_active": false, "kinetic_energy": "O 98%", "motion": "stretches Sb–O"}, {"frequency_cm-1": 533, "symmetry": "Eu (⊥ c)", "relative_intensity": 100, "raman_active": false, "kinetic_energy": "O 88%", "motion": "stretches Te–O"}, {"frequency_cm-1": 535, "symmetry": "Eg", "relative_intensity": null, "raman_active": true, "kinetic_energy": "O 89%", "motion": "stretches Te–O"}, {"frequency_cm-1": 559, "symmetry": "Eg", "relative_intensity": null, "raman_active": true, "kinetic_energy": "O 99%", "motion": "stretches Te–O"}, {"frequency_cm-1": 567, "symmetry": "Eu (⊥ c)", "relative_intensity": 15, "raman_active": false, "kinetic_energy": "O 99%", "motion": "stretches Te–O"}, {"frequency_cm-1": 591, "symmetry": "A2u (∥ c)", "relative_intensity": 17, "raman_active": false, "kinetic_energy": "O 82%", "motion": "stretches Sb–O"}, {"frequency_cm-1": 599, "symmetry": "A2g", "relative_intensity": null, "raman_active": false, "kinetic_energy": "O 94%", "motion": "stretches Sb–O"}, {"frequency_cm-1": 614, "symmetry": "A2u (∥ c)", "relative_intensity": 12, "raman_active": false, "kinetic_energy": "O 87%", "motion": "stretches Te–O"}, {"frequency_cm-1": 633, "symmetry": "A1u", "relative_intensity": null, "raman_active": false, "kinetic_energy": "O 100%"}, {"frequency_cm-1": 637, "symmetry": "A1g", "relative_intensity": null, "raman_active": true, "kinetic_energy": "O 100%", "motion": "stretches Sb–O"}, {"frequency_cm-1": 656, "symmetry": "Eg", "relative_intensity": null, "raman_active": true, "kinetic_energy": "O 95%", "motion": "stretches Te–O and Sb–O"}, {"frequency_cm-1": 660, "symmetry": "Eu (⊥ c)", "relative_intensity": 0, "raman_active": false, "kinetic_energy": "O 95%", "motion": "stretches Te–O and Sb–O"}, {"frequency_cm-1": 664, "symmetry": "A1g", "relative_intensity": null, "raman_active": true, "kinetic_energy": "O 100%", "motion": "stretches Te–O"}, {"frequency_cm-1": 667, "symmetry": "A1u", "relative_intensity": null, "raman_active": false, "kinetic_energy": "O 100%", "motion": "stretches Te–O and Sb–O"}, {"frequency_cm-1": 672, "symmetry": "A2g", "relative_intensity": null, "raman_active": false, "kinetic_energy": "O 77%, Te 15%", "motion": "stretches Te–O"}]}, "structure": {"cell": {"a": 5.25, "c": 10.4}, "sites": [["Ag", "2b", 0, 0, 0], ["Sb", "2c", "1/3", "2/3", 0.25], ["Te", "2d", "2/3", "1/3", 0.25], ["O", "12i", 0.0082, 0.3812, 0.6455]], "relaxed_in": "r²SCAN", "starting_structure": "a calculated one from the Alexandria database"}, "ground_state": {"method": "r²SCAN", "program": "dft", "energy_above_hull_meV_per_atom": 0, "magnetic_order": "none"}, "notes_on_the_results": {"notes": ["The Born charges, as means over directions and each element's atoms, are 1.42 for Ag, 4.33 for Sb, 4.66 for Te and −1.74 for O. A line's dipole needn't follow from the mean Born charges, since their principal values run from 2.71 to 5.14 for Sb, from 3.10 to 5.45 for Te and from −2.58 to −1.04 for O."]}, "run_times": {"this_property": ["r²SCAN DFPT Γ-point phonons, permittivity and Born charges with their ground state (18 atoms, 196 k-points, further k-points of its own for the field's response): 8 s on one H100 GPU."]}}